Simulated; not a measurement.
{"formula": "SrO", "space_group": "Fm-3m", "property": "refractive index and optical absorption", "method": {"name": "r²SCAN by independent particles, moved to HSE06's gap, without excitons, local fields, phonons or spin–orbit coupling", "program": "dft", "known_error": "In our tests on 54 crystals with direct gaps over 1.2 eV, it missed the refractive index measured below the gap by 3% on average, while Abbe numbers were about a quarter too high, and absorption near the edge was often only half the measured."}, "notes": ["The onsets rest on HSE06's gap, which is too narrow in such oxides, and leave out excitons, which lower a real edge and so take back some of that error: little of it in MgO, and more than all of it in cubic Li₂O.", "The remaining notes are on the crystal's structure and ground state.", "The gap in r²SCAN is typically 20 to 30% too narrow, by our tests."], "caution": "The crystal's structure or ground state is in some doubt; see the notes after the results.", "structure": {"cell": {"a": 5.16}, "sites": [["Sr", "4a", 0, 0, 0], ["O", "4b", 0.5, 0.5, 0.5]], "relaxed_in": "r²SCAN", "starting_structure": "a measured one from the Crystallography Open Database"}, "values": {"refractive_index_at_long_wavelengths": 1.82, "electronic_permittivity": 3.33, "refractive_index_at_589_nm": 1.86, "abbe_number": 37, "onset_of_direct_absorption_at_1_per_μm_eV": 4.89, "onset_above_band_gap_eV": 0.1, "onset_of_direct_absorption_at_10_per_μm_eV": 5.2, "direct_absorption_at_589_nm_per_μm": 0, "efficiency_of_an_ideal_solar_cell_0.5_μm_thick_by_direct_absorption_percent": 0.0}, "measured": ["The measured electronic permittivity is 3.46 (quoted on the web site homepages.ucl.ac.uk).", "The measured refractive index is 1.869, for light of 600 nm (quoted by Solovev et al., arXiv:2609.17290, 2026).", "An index that is measured with visible or near-infrared light lies above its long-wavelength limit, and the more so the nearer the light is to the gap.", "Measured: electronic permittivity 3.31 (square of refractive index, labelled sodium D line).", "Measured: electronic permittivity 3.2 (rock-salt).", "Measured: refractive index 1.87 (at 589.3 nm, 293 K).", "Measured: refractive index 1.87 (average index)."], "ground_state": {"method": "r²SCAN", "program": "dft", "energy_above_hull_meV_per_atom": 0, "magnetic_order": "none"}, "notes_on_the_results": {"notes": ["Every transition is moved up by 1.01 eV, which makes the least direct gap 4.89 eV, as in HSE06. The band gap in HSE06 is 4.79 eV, and without phonons nothing is absorbed between the two.", "The transition across r²SCAN's least direct gap, at X, is allowed: its Kane energy 2|p|²/m is 2.1 eV, as a mean over polarisations. That is summed over the 2 transitions within about 0.03 eV of the lowest.", "Up to 12 eV, the mean ε₂, smoothed, has peaks of 3.6 at 9.6 eV and 5.7 at 11.0 eV.", "The remaining notes are on the crystal's structure and ground state.", "Learned potentials relaxed some other structures of this formula and put them higher, and DFT didn't calculate them, so one may still be lower."]}, "run_times": {"this_property": ["HSE06 single point with band energies (2 atoms, 5×5×5 k-mesh, bands at 2 k-points): 3 s on 16 vCPUs (Intel Xeon).", "r²SCAN single point with independent-particle optics, 2 runs (2 atoms, 8×8×8 k-mesh): 2 s (1 k-point for the optics, 10 empty bands) and 3 s (13 empty bands) on 4 vCPUs (Intel Xeon).", "Together these used 68 vCPU-seconds."]}}